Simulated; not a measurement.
{"formula": "Ge7Si25", "space_group": "P1", "property": "spin–orbit splittings at the band edges", "method": {"name": "r²SCAN with spin–orbit coupling", "program": "dft", "known_error": "In our tests on 11 semiconductors with no atom heavier than tellurium, r²SCAN's split-off energies were typically 5% under the measured ones (in Carrier and Wei, arXiv:cond-mat/0403409), while its gaps are usually too narrow, and its spin splittings have had only one test against measurement (Sakano et al., arXiv:1205.3005)."}, "notes": ["The bands, and so the gap, were made self-consistent with spin–orbit coupling, with no atom moved.", "Coordinates of k are in the reciprocal axes of the conventional cell."], "values": {"r²SCAN_gap_without_the_coupling_eV": 0.73, "r²SCAN_gap_with_the_coupling_eV": 0.7, "valence_top_at": "Γ", "conduction_bottom_at": "near k = (0, 0, 0.33)", "valence_split_off_energy_eV": 0.1, "valence_spin_splitting_meV": 0, "valence_spin_splitting_coefficient_α_eV_Å": "under 0.05", "conduction_spin_splitting_meV": 0}, "structure": {"cell": {"a": 7.762, "b": 8.678, "c": 11.641, "alpha": 72.64, "beta": 89.99, "gamma": 63.43}, "sites": [["Ge", "1a", 0, 0, 0], ["Ge", "1a", 0.0593, 0.3836, 0.7464], ["Ge", "1a", 0.2248, 0.0622, 0.8714], ["Ge", "1a", 0.2858, 0.4427, 0.6184], ["Ge", "1a", 0.4082, 0.192, 0.1218], ["Ge", "1a", 0.4717, 0.5658, 0.8714], ["Ge", "1a", 0.6603, 0.6899, 0.1243], ["Si", "1a", 0.0321, 0.9415, 0.6216], ["Si", "1a", 0.0967, 0.3131, 0.3735], ["Si", "1a", 0.125, 0.759, 0.4949], ["Si", "1a", 0.1604, 0.6853, 0.1262], ["Si", "1a", 0.1873, 0.1282, 0.248], ["Si", "1a", 0.2481, 0.5073, 0.9973], ["Si", "1a", 0.3151, 0.8792, 0.7421], ["Si", "1a", 0.3443, 0.8178, 0.3715], ["Si", "1a", 0.3796, 0.2497, 0.4948], ["Si", "1a", 0.4379, 0.627, 0.2498], ["Si", "1a", 0.5059, 0.0036, 0.9955], ["Si", "1a", 0.5351, 0.9399, 0.6202], ["Si", "1a", 0.5686, 0.3757, 0.7459], ["Si", "1a", 0.5973, 0.315, 0.3726], ["Si", "1a", 0.6262, 0.7543, 0.4951], ["Si", "1a", 0.6923, 0.1286, 0.2484], ["Si", "1a", 0.7194, 0.066, 0.8695], ["Si", "1a", 0.7557, 0.5013, 0.9983], ["Si", "1a", 0.7794, 0.4431, 0.6192], ["Si", "1a", 0.8137, 0.8787, 0.7462], ["Si", "1a", 0.8465, 0.8165, 0.3722], ["Si", "1a", 0.877, 0.2529, 0.4975], ["Si", "1a", 0.9078, 0.1923, 0.1239], ["Si", "1a", 0.9444, 0.6247, 0.2514], ["Si", "1a", 0.9684, 0.5701, 0.8739]], "relaxed_in": "r²SCAN", "starting_structure": "a calculated one from the Open Quantum Materials Database"}, "ground_state": {"method": "r²SCAN", "program": "dft", "energy_above_hull_meV_per_atom": 6, "magnetic_order": "none"}, "notes_on_the_results": {"notes": ["Without the coupling, the valence edge at Γ has three levels within 11 meV. With it, the second pair of levels there lies 7.0 meV lower than the first, and the third 108 meV lower. That fits one threefold level which the crystal field has split, with a split-off energy of 105 meV, though the levels' orbitals weren't examined.", "Without the coupling, the conduction edge isn't a threefold level that lies clear of the other bands, so it gets no split-off energy.", "Spins at the valence edge: the band's two branches lie within 1 meV of each other. Near Γ they have no splitting that is linear in k, or one with a coefficient under 0.05 eV Å. The fit gives about 0.009, which is too small to be resolved here.", "Spins at the conduction edge: the band's two branches lie within 1 meV of each other. The edge lies 0.095 Å⁻¹ from the zone-boundary point k = (0, 0, 0.5), where time reversal makes them meet, and 15 meV lower than the band there. That is more than the splitting, so the edge has been moved by something else, and no linear coefficient describes it.", "The remaining notes are on the crystal's structure and ground state.", "At its size, the gap in r²SCAN is typically 20 to 40% too narrow, by our tests, and can be under half the real one."]}, "run_times": {"this_property": ["r²SCAN+SOC single point with band energies (32 atoms, 24 k-points, with a search for the band edges over many further k-points): 3.0 min on 16 vCPUs (AMD EPYC)."]}}